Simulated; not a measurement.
{"formula": "Dy2Mo2O7", "space_group": "I4_1/a", "property": "Bader charges", "method": {"name": "r²SCAN+U (U = 2.7 eV on Mo), with Bader's analysis of the density", "program": "our DFT code", "known_error": "In our tests on ten compounds of lanthanides with 4f in the core, our DFT code's charge on the lanthanide was 0.03 to 0.08 e higher than VASP's, and no other element's differed by more."}, "notes": ["Sites are numbered by element in the order of the structure's list, and are given only where an element's atoms differ by 0.05 e or more.", "A Bader charge is not an oxidation state: in a salt it's usually smaller, and in an alloy it also counts how the atoms share the space.", "Our own script averages the atoms' charges, and gives any maximum of the density on a bond between two like atoms of a non-metal or metalloid to those atoms.", "The remaining notes are on the crystal's structure and ground state.", "Dy is calculated as trivalent, with its 4f electrons held in the core, so their moment and levels are left out. Its PAW file is pslibrary's, regenerated with an added f projector that was set by agreement with VASP.", "The gap in r²SCAN+U may be too narrow, but a U on Mo or W can also open a gap in a crystal that is really a metal.", "r²SCAN+U can choose the wrong magnetic order, or give one to a crystal that really has none.", "With a U, an order of the d orbitals can distort a crystal far more than it really does."], "values": {"mean_charges_e": {"Dy": 2.24, "Mo": 2.38, "O": -1.32}, "charges_of_unlike_sites_e": {"O1": -1.43, "O2": -1.3, "O3": -1.3}, "mean_basin_volumes_Å3": {"Dy": 13.2, "Mo": 10.9, "O": 12.5}}, "structure": {"origin_choice": 2, "cell": {"a": 7.279, "c": 10.265}, "sites": [["Dy", "8c", 0, 0, 0], ["Mo", "8d", 0, 0, 0.5], ["O", "4a", 0, 0.25, 0.125], ["O", "8e", 0, 0.25, 0.4124], ["O", "16f", 0.211, 0.0335, 0.633]], "relaxed_in": "r²SCAN+U (U = 2.7 eV on Mo)", "starting_structure": "a calculated one from the Materials Project"}, "ground_state": {"method": "r²SCAN+U", "program": "our DFT code", "energy_above_hull_meV_per_atom": 0, "magnetic_order_without_4f_moments": "ferromagnetic"}, "notes_on_the_results": {"notes": ["The remaining notes are on the crystal's structure and ground state.", "The crystal's relaxation began in space group Fd-3m with 22 atoms in the primitive cell, and didn't keep that symmetry.", "The gap depends on the magnetic order: on the k-points of the final runs in r²SCAN+U, an order with opposed spins at +9.0 meV per Mo has a gap about 0.3 eV wider than the given order's."]}, "run_times": {"this_property": ["Our DFT code, r²SCAN+U single point with Bader charges (22 atoms, 6×6×6 k-mesh, spin-polarised): 34 s on 16 vCPUs (AMD EPYC)."]}}